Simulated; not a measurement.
{"formula": "Pb2Ti3O8", "space_group": "C2/m", "property": "point defect", "of": {"defect": "interstitial H"}, "method": {"name": "DD-RSH-CAM supercell at one k-point, with the atoms held where r²SCAN+rVV10 left them after a search in PBEsol, and corrected for its size", "program": "VASP 6.6.1, with our DFT code for the band gap and the permittivities, and pydefect 0.10.1 for the correction", "known_error": "Hydrogen's levels were 0.13 eV from measured ones on average in eight semiconductors."}, "notes": ["Charges from +1 to −1 were calculated, in a supercell of 65 atoms whose images lie 9.7 Å apart. There, at one mean-value k-point, away from Γ, VASP relaxed eleven defect structures with PBEsol, and then, with r²SCAN+rVV10, the best at each charge that the defect held. A relaxation stops, often at its first step in the second functional, once it is predicted to gain under 4 meV more in the first or 8 meV in the second, and that gain is counted. One that runs out of steps may have up to 50 meV left. The size correction (after Kumagai and Oba) uses a static permittivity of 27 to 83 by axis.", "Only its likeliest places were calculated, so a lower one may have been missed. Only the nearest neighbours are listed, so longer bonds may be left out.", "The remaining notes are on the crystal's structure and ground state.", "The gap in r²SCAN+rVV10 is typically 20 to 30% too narrow, by our tests."], "caution": "Some of these results are doubtful; see the notes after them.", "structure": {"cell": {"a": 12.214, "b": 5.999, "c": 5.133, "beta": 109.71}, "sites": [["Pb", "4i", 0.2933, 0, 0.8368], ["Ti", "2a", 0, 0, 0], ["Ti", "4h", 0, 0.2591, 0.5], ["O", "4i", 0.0874, 0, 0.3974], ["O", "4i", 0.4022, 0, 0.5365], ["O", "8j", 0.0905, 0.2273, 0.8908]], "relaxed_in": "r²SCAN+rVV10", "starting_structure": "a calculated one, made by putting other elements into a structure from the Materials Project or the Crystallography Open Database and relaxing it with the learned potential PET-OMat"}, "values": {"host_band_gap_eV": 3.67, "stable_charges": [1, 0, -1], "transition_levels": [{"charges": "+1/0", "above_valence_band_eV": 2.97, "below_conduction_band_eV": 0.7}, {"charges": "0/-1", "above_valence_band_eV": 3.08, "below_conduction_band_eV": 0.59}]}, "ground_state": {"method": "r²SCAN+rVV10", "program": "our DFT code", "energy_above_hull_meV_per_atom": 39, "magnetic_order": "none"}, "notes_on_the_results": {"notes": ["VASP then ran DD-RSH-CAM on three of the defect's structures and on the perfect cell, with the atoms held. Those are the states that were stable in r²SCAN or might become so, and the hybrid hasn't tested any other charge. The valence-band top is the perfect cell's highest level, moved by r²SCAN's step from its k-point to the true top, and the gap of 3.7 eV is DD-RSH-CAM's by our DFT code. These values leave out spin–orbit coupling, which narrows the ground state's gap by 0.06 eV. DD-RSH-CAM's share of exact exchange falls from 100% at short range to 18% at long range, which is the inverse of the crystal's electronic permittivity, and is half way between at 0.4 Å. Where a band edge is made of d levels whose shell isn't full, DD-RSH-CAM's gap can be far too wide: by 1 to 3 eV in the monoxides from MnO to NiO (Liu et al., 2020, J. Phys.: Condens. Matter 32, 015502). In our tests it is 0.7 eV too wide in TiO₂, whose shell is empty, and in LiCoO₂, whose cobalt has no moment, it is 6.5 eV where HSE06 gives 4.2.", "As the Fermi level rises through the gap, the defect's charge goes from +1 to 0, then −1. (+1/0) lies 2.97 eV above the valence-band top and 0.70 eV below the conduction-band bottom. (0/−1) lies 3.08 eV above the valence-band top and 0.59 eV below the conduction-band bottom.", "Counting from the valence-band top, the study from r²SCAN+rVV10's energies, in HSE06's gap of 2.8 eV, has (+1/−1) at 2.33 eV. That puts (+1/−1) 0.49 eV below HSE06's conduction-band bottom.", "At a charge of +1, it has 1 O at 0.97 Å. At a charge of 0, with one unpaired electron and 85% of the atoms' spin on two Ti, it has 1 O at 0.97 Å. At a charge of −1, it has 2 Pb at 2.07 to 2.21 Å and 2 O at 2.41 to 2.47 Å.", "The charge 0 is stable by only 0.05 eV, which is within this method's error, so it may not be stable at all."]}, "run_times": {"this_property": ["Our DFT code, r²SCAN DFPT permittivity and Born charges with their ground state (13 atoms, 84 k-points, further k-points of its own for the field's response): 13 s on 16 vCPUs (AMD EPYC).", "Our DFT code, RPA@r²SCAN dielectric matrix at one q-point with its ground state (13 atoms, 4 k-points, 738 empty bands, 150 eV screening cutoff): 10 s on 16 vCPUs (AMD EPYC).", "Our DFT code, DD-RSH-CAM single point (13 atoms, 60 k-points): 51 s on 16 vCPUs (AMD EPYC).", "Our DFT code, r²SCAN single point, 2 runs (13 atoms): 8 s (60 k-points) and 14 s (240 k-points) on 4 vCPUs (Intel Xeon 6975P-C).", "Our DFT code, r²SCAN single point with band energies, 3 runs (13 atoms): from 10 s (60 k-points, bands at 10 k-points) to 32 s (60 k-points, bands at 116 k-points) on 4 vCPUs, summing to 56 s.", "Our DFT code, HSE06 single point (13 atoms, 60 k-points): 39 s on 16 vCPUs (AMD EPYC).", "Our DFT code, r²SCAN DFPT Γ-point phonons, permittivity and Born charges with their ground state (13 atoms, 84 k-points, further k-points of its own for the field's response): 1.9 min on 4 vCPUs (Intel Xeon Platinum 8488C).", "pydefect, finite-size charge corrections, 19 runs: 2 to 4 s each on 4 vCPUs (AMD EPYC), summing to 48 s.", "Its runs, timed or not, include those on the perfect crystal, and the semilocal search for the defect's structures."]}}